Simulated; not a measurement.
{"formula": "C14H8AgN3O3", "space_group": "P-1", "property": "relaxed structure and formation energy", "method": {"name": "r²SCAN+rVV10", "program": "dft", "known_error": "On molecular and organic crystals with hydrogen in our tests, none with a Hubbard U, it put 14 formation energies 0.1 eV per atom below their measured enthalpies, and made volumes 5% too small, on average. Its competing phases and elements may have used one too. Put on one zero, their energies agreed within 0.13 meV per atom in nine of ten, but about one magnetic run in fifty ended in another state."}, "notes": ["The hull is built from a list of measured and predicted phases of these elements, in the same method. Most of those were relaxed by a learned potential and then loosely by DFT, which in a few left the potential's cell as it was.", "In our tests the cohesive energies of 22 transition metals missed by 0.4 eV per atom on average, and a compound carries its elements' errors in proportion.", "The formation energy leaves out zero-point energy, which matters with so much hydrogen.", "An organic compound can lie far above the hull and still keep, since its bonds change only over high barriers.", "The groups are judged by their atoms' distances, and leave out bonds to metals.", "A label such as C1 counts that element's sites, in the structure's order.", "The formation energy is relative to fcc Ag, graphite, O₂ molecules, N₂ molecules and H₂ molecules.", "Our list of phases has no other structure of this formula, so none was compared.", "r²SCAN+rVV10 puts Cu's and Ag's filled d levels too high, so such a compound's gap is typically 0.6 to 1.1 eV too narrow, and can close."], "caution": "Some of these results are doubtful; see the notes after them.", "values": {"formation_energy_eV_per_atom": 0.118, "energy_above_hull_meV_per_atom": 514, "cohesive_energy_eV_per_atom": 5.15, "band_gap_eV": 1.75, "gap_is_direct": false, "least_direct_gap_eV": 1.76, "density_g_per_cm3": 1.96, "volume_Å3_per_atom": 10.9, "magnetic_order": "none", "covalent_groups_of_non_metals_per_formula_unit": {"C14H8N2": 1, "NO3": 1}, "dimensions_of_bonding": 2, "is_polar": false, "nearest_neighbours_Å": {"C–H": 1.08, "C–C": 1.22, "O–N": 1.24, "C–N": 1.33, "Ag–N": 2.18}, "neighbours": {"Ag": "2 N at 2.18 and 2.29 Å and 2 O at 2.33 and 2.64 Å [AgN₂O₂, with angles of 85 to 145°; 1 more O at 3.05 Å]", "C1, C3, C4, C7, C8 and C11": "1 H at 1.08 to 1.09 Å and 2 C at 1.38 to 1.40 Å (C–C–C 119°)", "C2 and C9": "1 H at 1.08 Å, 1 N at 1.33 to 1.34 Å and 1 C at 1.39 Å (N–C–C 123°)", "C5 and C12": "1 N at 1.35 to 1.36 Å and 2 C at 1.40 to 1.42 Å", "C6 and C13": "2 C (1 at 1.22 and 1 at 1.41 to 1.42 Å) (172 to 179° apart)", "C10 and C14": "2 C at 1.22 to 1.35 Å (179° apart)", "O1 and O3": "1 N at 1.24 Å", "O2": "1 N at 1.28 Å and 2 Ag at 2.33 and 2.64 Å", "N1": "3 O (2 at 1.24 and 1 at 1.28 Å)", "N2 and N3": "2 C at 1.33 to 1.36 Å (118° apart) and 1 Ag at 2.18 to 2.29 Å", "H1, H2, H3, H4, H5, H6, H7 and H8": "1 C at 1.08 to 1.09 Å"}, "shortest_distances_of_other_pairs_Å": {"Ag–Ag": 3.67}, "lowest_mixture_of_other_formulas": [{"formula": "C", "share_of_atoms": 0.435}, {"formula": "NH4CH2O2N", "space_group": "Ibam", "share_of_atoms": 0.427, "formation_energy_eV_per_atom": -0.731, "structure_is_from": "the Materials Project"}, {"formula": "NH4HCO3", "space_group": "Pccn", "share_of_atoms": 0.086, "formation_energy_eV_per_atom": -0.965, "structure_is_from": "the Materials Project"}, {"formula": "Ag", "share_of_atoms": 0.035}, {"formula": "N2", "space_group": "P4_2/mnm", "share_of_atoms": 0.017, "formation_energy_eV_per_atom": -0.047, "structure_is_from": "the Materials Project"}], "energy_above_that_mixture_meV_per_atom": 514}, "structure": {"cell": {"a": 6.969, "b": 10.105, "c": 10.403, "alpha": 112.79, "beta": 95.1, "gamma": 106.18}, "sites": [["Ag", "2i", 0.1651, 0.0672, 0.1761], ["C", "2i", 0.0388, 0.6966, 0.3656], ["C", "2i", 0.0597, 0.7529, 0.6134], ["C", "2i", 0.0951, 0.223, 0.6239], ["C", "2i", 0.1145, 0.682, 0.4855], ["C", "2i", 0.1502, 0.1605, 0.4936], ["C", "2i", 0.2979, 0.0882, 0.4852], ["C", "2i", 0.3783, 0.5783, 0.9058], ["C", "2i", 0.3694, 0.6504, 0.0476], ["C", "2i", 0.4202, 0.1158, 0.9483], ["C", "2i", 0.4293, 0.0323, 0.4955], ["C", "2i", 0.4703, 0.8066, 0.1216], ["C", "2i", 0.487, 0.6643, 0.8415], ["C", "2i", 0.4945, 0.5948, 0.6957], ["C", "2i", 0.4974, 0.5328, 0.5695], ["O", "2i", 0.054, 0.2743, 0.924], ["O", "2i", 0.0845, 0.8512, 0.9591], ["O", "2i", 0.0829, 0.3921, 0.1534], ["N", "2i", 0.0197, 0.2747, 0.0393], ["N", "2i", 0.0688, 0.1684, 0.3748], ["N", "2i", 0.4112, 0.1833, 0.085], ["H", "2i", 0.1158, 0.7454, 0.7101], ["H", "2i", 0.0801, 0.6445, 0.2648], ["H", "2i", 0.157, 0.2075, 0.7141], ["H", "2i", 0.2164, 0.6177, 0.4813], ["H", "2i", 0.3017, 0.457, 0.8455], ["H", "2i", 0.2831, 0.5832, 0.0967], ["H", "2i", 0.337, -0.0059, 0.8938], ["H", "2i", 0.4654, 0.8689, 0.2317]], "relaxed_in": "r²SCAN+rVV10", "before_relaxation": {"source": "a measured one from the Crystallography Open Database", "space_group": "P-1", "cell": {"a": 7.398, "b": 9.918, "c": 10.625, "alpha": 113.84, "beta": 95.33, "gamma": 102.96}, "sites": [["Ag", "2i", 0.1832, 0.0769, 0.1814], ["C", "2i", 0.0391, 0.6994, 0.3667], ["C", "2i", 0.0412, 0.7458, 0.6034], ["C", "2i", 0.0936, 0.2222, 0.6244], ["C", "2i", 0.1062, 0.6828, 0.4822], ["C", "2i", 0.1586, 0.1656, 0.5], ["C", "2i", 0.3048, 0.0913, 0.492], ["C", "2i", 0.3796, 0.5894, 0.9015], ["C", "2i", 0.3795, 0.6637, 0.0426], ["C", "2i", 0.4052, 0.1166, 0.9513], ["C", "2i", 0.4296, 0.0341, 0.4971], ["C", "2i", 0.4879, 0.813, 0.1165], ["C", "2i", 0.4889, 0.6672, 0.8396], ["C", "2i", 0.4944, 0.5943, 0.6925], ["C", "2i", 0.4971, 0.5335, 0.5701], ["O", "2i", 0.0074, 0.2253, 0.9001], ["O", "2i", 0.0742, 0.842, 0.9457], ["O", "2i", 0.0895, 0.3872, 0.1186], ["N", "2i", 0.0103, 0.2605, 0.0242], ["N", "2i", 0.089, 0.1784, 0.3851], ["N", "2i", 0.4026, 0.1856, 0.0876], ["H", "2i", 0.082, 0.736, 0.68], ["H", "2i", 0.084, 0.662, 0.284], ["H", "2i", 0.145, 0.207, 0.697], ["H", "2i", 0.186, 0.63, 0.476], ["H", "2i", 0.298, 0.482, 0.849], ["H", "2i", 0.3, 0.613, 0.084], ["H", "2i", 0.336, 0.019, 0.906], ["H", "2i", 0.494, 0.864, 0.206]]}}, "measured": ["The calculation began from the structure of COD 7009989 (Maekawa et al., Journal of the Chemical Society, Dalton Transactions, 2000, doi:10.1039/b005006g)."], "notes_on_the_results": {"notes": ["DFT reaches this structure both by itself and after a learned potential has taken the relaxation's first steps. No distortion of lower symmetry was looked for, except any that an order of spins or orbitals brings, so the crystal may be unstable against one.", "The crystal's relaxation moved far from the starting structure.", "Its volume ends 7% smaller than in the measured structure from which it began. The calculation leaves out thermal and zero-point expansion.", "The strongest bonds, judged by their lengths, form layers, and the shortest contact between those is O–H at 2.27 Å. Between atoms other than H it is C–O at 3.01 Å.", "No moments survive from a start with parallel spins.", "The band gap is indirect, from a point near k = (0.2, 0.27, −0.3) to the zone-boundary point k = (0, 0.5, 0). The least direct gap lies at the zone-boundary point k = (0, 0.5, −0.5). Here k is in the reciprocal axes of the conventional cell."]}, "run_times": {"relaxation_and_ground_state": ["The learned potential PET-MAD, first guess at the structure, which DFT may not use (58 atoms): 33 s on 4 vCPUs (Intel Xeon).", "r²SCAN+rVV10 single point, 2 runs (58 atoms, 18 k-points, spin-polarised): 22 to 27 s each on 16 vCPUs (AMD EPYC).", "r²SCAN+rVV10 relaxation, 5 runs (58 atoms): from 19 s (12 k-points, 6 steps) to 59 s (18 k-points, 15 steps) on 16 vCPUs (AMD EPYC), summing to 3.1 min.", "r²SCAN+rVV10 single point with band energies, 3 runs (58 atoms, 24 k-points): from 15 s (bands at 15 k-points) to 39 s (bands at 77 k-points) on 16 vCPUs (AMD EPYC), summing to 73 s.", "Together these used 85 vCPU-minutes."]}}